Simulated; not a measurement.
{"formula": "YAm3Ti4O12", "space_group": "P1", "property": "band gap", "method": {"name": "HSE06, without phonons or spin–orbit coupling", "program": "our DFT code", "known_error": "We have no test on such magnets, and in our tests on four magnetic dioxides of actinides HSE06 missed the measured gap by 0.3 eV on average."}, "notes": ["With americium this gap may depend on the code: in our one test, of its diiodide, VASP's was 0.4 eV narrower than our DFT code's.", "HSE06 can hold up moments and open a false gap in a compound that is really a metal, as many with one d electron or a mixed valence are.", "HSE06 with spin–orbit coupling isn't set up here for magnets.", "Spin–orbit coupling, which is left out, splits a partly filled f shell, and may change this gap markedly.", "The remaining notes are on the crystal's structure and ground state.", "Nearly all the compounds of Am from which the hull is built are copies of like elements' compounds, so a missing competing phase is likelier than usual.", "A partly filled 5f shell has several states in r²SCAN, and a calculation can end in one that is up to 0.1 eV per atom above the lowest, with another gap and another ranking of the magnetic orders. An order of the 5f electrons can distort a crystal far more here than it really does: in our tests it strained a cubic one by 3.5%. In our tests against measurement, r²SCAN bound trivalent americium too weakly, by about 0.8 eV for each Am atom, and tetravalent by 0.4. So it can make americium divalent where it really isn't.", "The ground state's moments on americium are the spins alone, without the orbital moments that spin–orbit coupling brings. In trivalent americium, the usual kind, the orbital moment cancels the spin, so americium may really have no moment.", "r²SCAN puts the filled 5f levels of americium too high and the empty ones too low, which can close a gap, and then makes its magnetic order unreliable.", "r²SCAN+U can choose the wrong magnetic order, or give one to a crystal that really has none."], "caution": "Some of these results are doubtful; see the notes after them.", "values": {"band_gap_eV": 0.21, "gap_type": "direct", "valence_top_at": "Γ", "conduction_bottom_at": "Γ", "least_direct_gap_eV": 0.21, "band_gap_with_spin_orbit_eV": null, "sizes_of_the_largest_moments_within_atomic_spheres_μB": {"Am": 5.97, "Ti": 0.62}}, "structure": {"cell": {"a": 5.497, "b": 5.563, "c": 7.778, "alpha": 90.19, "beta": 90, "gamma": 90.02}, "sites": [["Y", "1a", 0, 0, 0], ["Am", "1a", 0.021, 0.8913, 0.4979], ["Am", "1a", 0.4944, 0.3818, 0.4974], ["Am", "1a", 0.5203, 0.4923, 0.9961], ["Ti", "1a", 0.0107, 0.4421, 0.2477], ["Ti", "1a", 0.0117, 0.4419, 0.7476], ["Ti", "1a", 0.5095, 0.9376, 0.2459], ["Ti", "1a", 0.5103, 0.9378, 0.7483], ["O", "1a", 0.0868, 0.4083, 0.9966], ["O", "1a", 0.2108, 0.1497, 0.2808], ["O", "1a", 0.2204, 0.1537, 0.711], ["O", "1a", 0.2974, 0.6435, 0.2878], ["O", "1a", 0.2973, 0.6489, 0.7073], ["O", "1a", 0.4051, 0.9283, 0.9935], ["O", "1a", 0.5829, 0.9404, 0.5018], ["O", "1a", 0.7308, 0.2235, 0.1982], ["O", "1a", 0.7325, 0.2178, 0.7965], ["O", "1a", 0.8103, 0.7351, 0.8031], ["O", "1a", 0.8163, 0.7361, 0.1932], ["O", "1a", 0.9298, 0.4512, 0.4983]], "relaxed_in": "r²SCAN+U (U = 1.4 eV on Ti)", "starting_structure": "a guess, made by putting other elements into another crystal's structure, with its cell estimated from like compounds, by learned potentials and a fit to DFT's volumes"}, "ground_state": {"method": "r²SCAN+U", "program": "our DFT code", "energy_above_hull_meV_per_atom": 16, "band_gap_eV": 0.0, "band_gap_with_spin_orbit_eV": 0.0, "magnetic_order": "ferrimagnetic", "kind_of_order_is_decided_in_this_method": false}, "notes_on_the_results": {"notes": ["Both edges belong to the majority spin.", "HSE06's state is the lower of two that were found with the d or f orbitals filled differently, by 4 meV per atom.", "The remaining notes are on the crystal's structure and ground state.", "The crystal's relaxation began in space group Pm with 20 atoms in the primitive cell, and didn't keep that symmetry.", "The magnetic order is undecided, since the lowest states are too close to rank with confidence.", "The crystal comes out as a metal with its U, which suits insulators: a U favours moments, and an order of charges or orbitals that would open a gap can be missed.", "Spin–orbit coupling takes the ground state's density of states at the Fermi level from 0.07 to 0.46 per eV per atom."]}, "run_times": {"this_property": ["Our DFT code, HSE06 single point with band energies, 3 runs (20 atoms, 64 k-points, spin-polarised): from 35 min (bands at 1 k-point) to 2.2 h (bands at 8 k-points) on 16 vCPUs (Intel Xeon), summing to 4.5 h.", "Our DFT code, PBEsol+U single point, 2 runs (20 atoms, 12 k-points, spin-polarised): 36 to 61 s each on 4 vCPUs (Intel Xeon).", "Our DFT code, PBEsol+U search for the lowest filling of the orbitals (20 atoms, 12 k-points, spin-polarised, light settings): 2.4 min on 4 vCPUs (Intel Xeon).", "Together these used 73 vCPU-hours."]}}